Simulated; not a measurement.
{"formula": "Ni2Co3Te3O16", "space_group": "Cm", "property": "orbital make-up of the electronic states", "method": {"name": "r²SCAN+U (U = 2.4 eV on Ni and 2.3 eV on Co), with Löwdin's projections of the states", "program": "our DFT code", "known_error": "In our tests on eleven compounds of Cr to Ni, VASP's U, which acts on other orbitals than our DFT code's, gave the d states 1 to 9 points more of the valence edge, in one made the lowest empty state another band's, and moved the d states' centre up by up to 0.4 eV and the anion's p down by up to 0.6 in the five where those were compared, while another choice of orbitals often changes a share by 10 to 60% of itself."}, "notes": ["Our DFT code projects the states on free atoms' orbitals, made orthogonal by Löwdin's method, and our own script averages over energy, so counts and shares are approximate.", "A shell's centre is the mean energy of the middle 80% of its filled states, over all its element's atoms, and its marks are the means around their 10% and 90% points. Its count includes its share of the bonds, so a formally empty shell has one too.", "What a shell has below the lowest energy that is counted, as in the 2s bands of N, O and F, is left out, so its count can be short.", "Energies are from the valence-band top, and states are counted down to −12 eV, or −17 for Te 5s. A shell may have gaps between its marks, so its centre is a mean and needn't be a level. Weight in a distant band can pull a mark far out, and the centre too.", "The U lowers the filled states of the shell that it acts on and raises the empty ones, so these figures depend on its size.", "The shares of the highest filled and the lowest empty state are means over any states that are degenerate with them. Those within 0.3 eV can differ, since a flatter band nearby can outweigh that state.", "The rest of the states lies in shells that aren't named, such as most elements' outer s, or in no orbital, as between the atoms. Most metals' empty p shells aren't projected on, so their neighbours' counts and shares take in part of that weight.", "These states are calculated without spin–orbit coupling, which would split Te 5p.", "The remaining notes are on the crystal's structure and ground state.", "In our tests on oxides, the gap in r²SCAN with a U missed measured ones by 0.5 eV on average, and was about as often too wide as too narrow.", "r²SCAN+U can choose the wrong magnetic order, or give one to a crystal that really has none."], "caution": "The crystal's structure or ground state is in some doubt; see the notes after the results.", "structure": {"cell": {"a": 10.228, "b": 5.91, "c": 9.033, "beta": 90.56}, "sites": [["Ni", "2a", 0, 0, 0], ["Ni", "2a", 0.323, 0, 0.5148], ["Co", "2a", 0.4827, 0, 0.227], ["Co", "4b", 0.065, 0.2487, 0.7269], ["Te", "2a", 0.8153, 0, 0.7287], ["Te", "4b", 0.2332, 0.2489, 0.2321], ["O", "2a", 0.1289, 0, 0.8317], ["O", "2a", 0.1639, 0, 0.3572], ["O", "2a", 0.3037, 0, 0.1091], ["O", "2a", 0.4927, 0, 0.6306], ["O", "2a", 0.6487, 0, 0.8363], ["O", "2a", 0.6591, 0, 0.3463], ["O", "2a", 0.8134, 0, 0.1174], ["O", "2a", 0.9818, 0, 0.6167], ["O", "4b", 0.0784, 0.2531, 0.1202], ["O", "4b", 0.2268, 0.2594, 0.6227], ["O", "4b", 0.3825, 0.2302, 0.3533], ["O", "4b", 0.4145, 0.2774, 0.8463]], "relaxed_in": "r²SCAN+U (U = 2.4 eV on Ni and 2.3 eV on Co)", "starting_structure": "a calculated one from the Alexandria database"}, "values": {"filled_shells": {"Ni 3d": {"electrons_per_atom": 8.2, "centre_eV": -2.91, "lower_mark_eV": -5.4, "upper_mark_eV": -1.2}, "Co 3d": {"electrons_per_atom": 7.0, "centre_eV": -3.43, "lower_mark_eV": -6.1, "upper_mark_eV": -0.8}, "Te 5s": {"electrons_per_atom": 0.8, "centre_eV": -10.55, "lower_mark_eV": -11.6, "upper_mark_eV": -7.5}, "Te 5p": {"electrons_per_atom": 1.3, "centre_eV": -6.53, "lower_mark_eV": -7.8, "upper_mark_eV": -3.9}, "O 2p": {"electrons_per_atom": 4.9, "centre_eV": -3.65, "lower_mark_eV": -6.9, "upper_mark_eV": -1.2}}, "shares_within_0.3_eV_of_the_valence_band_top_percent": {"O 2p": 50, "Co 3d": 43, "Ni 3d": 4, "Te 5p": 1, "the rest": 2}, "shares_within_0.3_eV_of_the_conduction_band_bottom_percent": {"Co 3d": 48, "O 2p": 43, "Te 5p": 3, "Ni 3d": 1, "the rest": 5}, "shares_of_the_highest_filled_state_percent": {"O 2p": 62, "Co 3d": 33, "Ni 3d": 3, "the rest": 2}, "shares_of_the_lowest_empty_state_percent": {"Co 3d": 47, "O 2p": 40, "Te 5p": 5, "Ni 3d": 1, "the rest": 7}, "other_spins_edge_below_the_valence_band_top_eV": 0.11, "other_spins_edge_above_the_conduction_band_bottom_eV": 0.29, "top_and_bottom_have_opposite_spins": false}, "ground_state": {"method": "r²SCAN+U", "program": "our DFT code", "energy_above_hull_meV_per_atom": 160, "magnetic_order": "ferrimagnetic"}, "notes_on_the_results": {"notes": ["The remaining notes are on the crystal's structure and ground state.", "The crystal's relaxation began in space group P1 with 24 atoms in the primitive cell, and ended within 0.03 Å of the higher symmetry of space group Cm.", "In rougher runs, whose k-points may differ, another magnetic order lies only 2.1 meV per Ni or Co atom above the one that is given, and has a gap in r²SCAN+U that is about 0.3 eV wider.", "The electrons with a U may settle in several states, and this is the lowest that a search found in this cell."]}, "run_times": {"this_property": ["Our DFT code, r²SCAN+U single point with density of states (24 atoms, 144 k-points, 726-point k-mesh for the density of states, spin-polarised): 4.7 min on 16 vCPUs (AMD EPYC)."]}}